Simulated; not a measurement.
{"formula": "Ag2TiSiO5", "space_group": "P4/nmm", "property": "band gap under pressure", "method": {"name": "r²SCAN, from cells of slightly less and more volume with the shape and atoms relaxed, at 0 K", "program": "dft", "known_error": "In our tests of r²SCAN on nine mostly stiff crystals without moments, the gap's dE/d ln V was on average 1.0 eV from the measured one and its dE/dP 7 meV per GPa, though a soft crystal's error per GPa can be many times that."}, "notes": ["The remaining notes are on the crystal's structure and ground state.", "r²SCAN puts Cu's and Ag's filled d levels too high, so such a compound's gap is typically 0.8 to 1.5 eV too narrow, and can close."], "structure": {"origin_choice": 2, "cell": {"a": 6.473, "c": 5.462}, "sites": [["Ag", "4d", 0, 0, 0], ["Ti", "2c", 0.25, 0.25, 0.437], ["Si", "2b", 0.75, 0.25, 0.5], ["O", "2c", 0.25, 0.25, 0.7475], ["O", "8i", 0.25, 0.5427, 0.3303]], "relaxed_in": "r²SCAN", "starting_structure": "a calculated one from the Alexandria database"}, "values": {"gap_slope_with_pressure_meV_per_GPa": 16.5, "gap_slope_with_log_volume_eV": -2.05, "least_direct_gap_slope_with_log_volume_eV": -2.05, "hydrostatic_bulk_modulus_GPa": 124}, "ground_state": {"method": "r²SCAN", "program": "dft", "energy_above_hull_meV_per_atom": 37, "band_gap_eV": 1.85, "magnetic_order": "none"}, "notes_on_the_results": {"notes": ["With 2% less and more volume (steps of 0.02 in ln V), and the shape and atoms relaxed, the pressure changes by +2.61 and −2.37 GPa, which is a bulk modulus of 124 GPa. Each 1% of volume changes a by 0.29% and c by 0.42%.", "The r²SCAN gap changes by +40 meV when squeezed and by −42 meV when stretched, so dE/d ln V is −2.05 eV and dE/dP is 16.5 meV per GPa.", "The gap stays direct, so the least direct gap has nearly the same slope."]}, "run_times": {"this_property": ["r²SCAN relaxation in a fixed cell, 5 runs (18 atoms, 160 k-points): from 9 s (2 steps) to 19 s (6 steps) on 16 vCPUs (AMD EPYC), summing to 63 s.", "r²SCAN single point with band energies, 3 runs (18 atoms, bands at 27 k-points): from 11 s to 13 s (both of those: 48 k-points) on 4 vCPUs (AMD EPYC), summing to 35 s.", "Together these used 19 vCPU-minutes."]}}